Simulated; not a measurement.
{"formula": "NaPu2Cl8", "space_group": "C2/m", "property": "magnetic ground state among collinear orders", "method": {"name": "r²SCAN+rVV10", "program": "dft", "known_error": "On compounds of Ce, Yb and the actinides in our tests, it told rightly whether a magnet has a net moment or is an antiferromagnet in 29 of 41, and gave moments to 30 of 43 that have no magnetic order."}, "notes": ["The moments are spins alone, and a site's is that within a sphere whose radius is about 0.4 of its atom's shortest bond.", "A label such as Cl2 counts that element's sites, in the structure's order.", "The values with spin–orbit coupling rest on a further run, with no atom moved and the spins started along c. All the others leave it out. A small change in an actinide's spin doesn't show that the coupling matters little.", "A partly filled 5f shell has several states in r²SCAN, and a calculation can end in one that is up to 0.1 eV per atom above the lowest, with another gap and another ranking of the magnetic orders.", "The moments on plutonium are the spins alone, without the orbital moment, which opposes the spin and is usually as large or larger. The real moments on plutonium, and their order, may be quite different, or they may vanish.", "The fillings of the 5f orbitals in these states weren't compared, so some of the difference between them may not be a coupling of the spins.", "r²SCAN+rVV10 can give a metal moments that are too large, or that the real one lacks, and can choose the wrong order."], "caution": "Some of these results are doubtful; see the notes after them.", "structure": {"cell": {"a": 11.141, "b": 8.478, "c": 6.726, "beta": 102.21}, "sites": [["Na", "2a", 0, 0, 0], ["Pu", "4i", 0.3145, 0, 0.549], ["Cl", "4i", 0.1935, 0, 0.8322], ["Cl", "4i", 0.4402, 0, 0.2489], ["Cl", "8j", 0.1347, 0.1906, 0.3237]], "relaxed_in": "r²SCAN+rVV10", "starting_structure": "a calculated one from the Alexandria database"}, "values": {"magnetic_order": "antiferromagnetic", "kind_of_order_is_decided_in_this_method": true, "net_moment_μB_per_formula_unit": 0.0, "site_moments_μB": {"Pu": [4.22, -4.22], "Cl2": [0.03, -0.03]}, "with_spin_orbit": {"sizes_of_spin_moments_μB": {"Pu": 4.05}}, "without_it_on_the_same_k_points": {"sizes_of_spin_moments_μB": {"Pu": 4.22}}, "list_of_orders": [{"order": "the ground state's order (spins opposed in none of the Pu–Pu pairs at 4.35 Å, all at 4.46 Å and none at 6.65 Å)", "energy_meV_per_magnetic_atom": -78}, {"order": "spins opposed in none of the Pu–Pu pairs at 4.35 Å, all at 4.46 Å and all at 6.65 Å", "energy_meV_per_magnetic_atom": -78}, {"order": "spins opposed in none of the Pu–Pu pairs at 4.35 Å, half at 4.46 Å and none at 6.65 Å", "energy_meV_per_magnetic_atom": -77}, {"order": "spins opposed in none of the Pu–Pu pairs at 4.35 Å, half at 4.46 Å and all at 6.65 Å", "energy_meV_per_magnetic_atom": -77}, {"order": "spins opposed in all of the Pu–Pu pairs at 4.35 Å, half at 4.46 Å and none at 6.65 Å", "energy_meV_per_magnetic_atom": -74}, {"order": "parallel spins", "energy_meV_per_magnetic_atom": 0}]}, "ground_state": {"method": "r²SCAN+rVV10", "program": "dft", "energy_above_hull_meV_per_atom": 31}, "notes_on_the_results": {"notes": ["By their coarse meshes of k-points, the list's energies can be several meV off.", "Spins are parallel out to 4.32 Å, and opposed in all of the Pu–Pu pairs at 4.48 Å. The spins form alternating (010) layers, 4.2 Å apart.", "This is the lowest state found from 17 collinear starts. The list's distances and energies, per Pu, are from rougher runs with fewer k-points, on the structure relaxed from parallel spins. With the two compared states relaxed and with the full k-points, this state lies 92 meV per Pu below parallel spins. The list leaves out further states, from −74 up.", "The ground state's Fermi level lies less than 0.1 eV above a gap of about 0.9 eV, with 2 electrons between them for every 22 atoms, and less than 0.1 eV below a gap of about 0.3 eV, with 2 holes between them for every 22 atoms. r²SCAN puts the filled 5f levels of plutonium too high and the empty ones too low, which can close a gap. Such salts are usually insulators, so the real crystal may well have a gap."]}}